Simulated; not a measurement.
{"formula": "MoPd4Pt4", "space_group": "I4/mmm", "property": "orbital make-up of the electronic states", "method": {"name": "r²SCAN, with Löwdin's projections of the states", "program": "our DFT code", "known_error": "In our tests on 61 crystals, our DFT code and VASP agreed within 0.05 eV on a centre and 1 point on a share nine times in ten, but another choice of orbitals often changes a share by 10 to 60% of itself, and typically moves a centre by 0.1 eV, or by 0.3 for an early metal's d and 0.7 for a metal's p."}, "notes": ["Our DFT code projects the states on free atoms' orbitals, made orthogonal by Löwdin's method, and our own script averages over energy, so counts and shares are approximate.", "A shell's centre is the mean energy of the middle 80% of its filled states, over all its element's atoms, and its marks are the means around their 10% and 90% points. Its count includes its share of the bonds, so a formally empty shell has one too.", "Energies are from the Fermi level, and states are counted down to −12 eV, or −17 for Mo 4d. A shell may have gaps between its marks, so its centre is a mean and needn't be a level. Weight in a distant band can pull a mark far out, and the centre too.", "Densities of states are of both spins, and are converged to about 5%, except beside narrow peaks and in dips. Those at the Fermi level are averaged over about 0.1 eV, so beside a steep edge they take in its tail.", "The rest of the states lies in shells that aren't named, such as most elements' outer s, or in no orbital, as between the atoms. Most metals' empty p shells aren't projected on, so their neighbours' counts and shares take in part of that weight.", "These states are calculated without spin–orbit coupling, which would split Pt 5d."], "values": {"filled_shells": {"Mo 4d": {"electrons_per_atom": 4.9, "centre_eV": -3.64, "lower_mark_eV": -5.9, "upper_mark_eV": -1.0}, "Pd 4d": {"electrons_per_atom": 9.2, "centre_eV": -3.34, "lower_mark_eV": -5.7, "upper_mark_eV": -1.0}, "Pt 5d": {"electrons_per_atom": 8.9, "centre_eV": -3.37, "lower_mark_eV": -5.8, "upper_mark_eV": -0.9}}, "states_at_the_fermi_level_per_eV_per_atom": 0.76, "mean_states_per_eV_per_atom_in_ranges_from_the_fermi_level": {"−1.5 to 0 eV": 1.06, "−0.3 to 0 eV": 0.86, "0 to 0.3 eV": 0.78, "0 to 1.5 eV": 0.78}, "shares_at_the_fermi_level_percent": {"Pt 5d": 46, "Pd 4d": 32, "Mo 4d": 14, "the rest": 9}, "states_at_the_fermi_level_per_eV_per_atom_of_its_element": {"Mo 4d": 0.93, "Pd 4d": 0.54, "Pt 5d": 0.77}}, "structure": {"cell": {"a": 8.318, "c": 3.902}, "sites": [["Mo", "2a", 0, 0, 0], ["Pd", "8h", 0.3383, 0.3383, 0], ["Pt", "8i", 0.3279, 0, 0]], "relaxed_in": "r²SCAN", "starting_structure": "a calculated one, made by putting other elements into a structure from the Materials Project or the Crystallography Open Database and relaxing it with the learned potential PET-OMat"}, "ground_state": {"method": "r²SCAN", "program": "our DFT code", "energy_above_hull_meV_per_atom": 9, "magnetic_order": "none"}, "notes_on_the_results": {"notes": ["Within 1.5 eV of the Fermi level the density of states, per eV and atom and averaged over about 0.1 eV, is highest (1.66) at −1.40 eV. Within 1.5 eV of the Fermi level it is lowest (0.31) at the upper end of that range.", "The remaining notes are on the crystal's structure and ground state.", "Another structure of this formula, one from Alexandria in space group I4/mmm too but with its atoms arranged differently, lies 8 meV per atom below the crystal."]}, "run_times": {"this_property": ["Our DFT code, r²SCAN single point with density of states (9 atoms, 10×10×10 k-mesh, 19×19×19 k-mesh for the density of states): 37 s on 16 vCPUs (AMD EPYC)."]}}